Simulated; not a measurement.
{"formula": "CaScTiPt2", "space_group": "I-4m2", "property": "relaxed structure and formation energy", "method": {"name": "r²SCAN", "program": "dft", "known_error": "On alloys and other crystals with few anions or none in our tests, it missed measured formation enthalpies by 0.05 eV per atom and volumes by 1.5% on average. Its competing phases and elements may have used any of our builds. Put on one zero, their energies agreed within 0.13 meV per atom in nine of ten, but about one magnetic run in fifty ended in another state."}, "notes": ["A learned potential took the relaxation's first steps, and DFT finished it. No distortion of lower symmetry was looked for, except any that an order of spins or orbitals brings, so the crystal may be unstable against one.", "The values with spin–orbit coupling rest on a further run, with no atom moved. All the others leave it out.", "The hull is built from a list of measured and predicted phases of these elements, in the same method. Most of those were relaxed by a learned potential and then loosely by DFT, which in a few left the potential's cell as it was.", "In our tests the cohesive energies of 22 transition metals missed by 0.4 eV per atom on average, and a compound carries its elements' errors in proportion.", "The states at the Fermi level are averaged over about 0.1 eV.", "Our list of phases has no other structure of this formula, so none was compared."], "values": {"formation_energy_eV_per_atom": -0.96, "energy_above_hull_meV_per_atom": 57, "cohesive_energy_eV_per_atom": 5.39, "band_gap_eV": 0.0, "states_at_fermi_level_per_eV_per_atom": 0.88, "unenhanced_sommerfeld_coefficient_mJ_per_K2_per_mol_of_atoms": 2.07, "density_g_per_cm3": 8.19, "volume_Å3_per_atom": 21.2, "magnetic_order": "none", "formation_energy_with_spin_orbit_eV_per_atom": -0.955, "band_gap_with_spin_orbit_eV": 0.0, "states_at_fermi_level_with_spin_orbit_per_eV_per_atom": 0.9, "dimensions_of_bonding": 3, "is_polar": false, "nearest_neighbours_Å": {"Sc–Pt": 2.62, "Ti–Pt": 2.62, "Ca–Pt": 3.38}, "neighbours": {"Ca": "8 Pt at 3.38 Å, 4 Sc at 3.51 Å and 4 Ti at 3.51 Å", "Sc": "4 Pt at 2.62 Å, 4 Ti at 3.12 Å and 4 Ca at 3.51 Å [distorted cuboctahedron]", "Ti": "4 Pt at 2.62 Å, 4 Sc at 3.12 Å and 4 Ca at 3.51 Å [distorted cuboctahedron]", "Pt": "2 Sc at 2.62 Å, 2 Ti at 2.62 Å, 1 Pt at 2.62 Å and 4 Ca at 3.38 Å"}, "lowest_mixture_of_other_formulas": [{"formula": "ScPt", "space_group": "Cmcm", "share_of_atoms": 0.4, "formation_energy_eV_per_atom": -1.32, "structure_is_from": "OQMD"}, {"formula": "Ca3Pt2", "space_group": "R-3", "share_of_atoms": 0.333, "formation_energy_eV_per_atom": -0.911, "structure_is_from": "the Materials Project"}, {"formula": "Ti3Pt", "space_group": "Pm-3n", "share_of_atoms": 0.267, "formation_energy_eV_per_atom": -0.694, "structure_is_from": "the Materials Project"}], "energy_above_that_mixture_meV_per_atom": 57}, "structure": {"cell": {"a": 4.407, "c": 10.919}, "sites": [["Ca", "2a", 0, 0, 0], ["Sc", "2c", 0, 0.5, 0.25], ["Ti", "2d", 0, 0.5, 0.75], ["Pt", "4e", 0, 0, 0.3799]], "relaxed_in": "r²SCAN", "before_relaxation": {"source": "a calculated one from the Alexandria database", "space_group": "I-4m2", "cell": {"a": 4.418, "c": 11.016}, "sites": [["Ca", "2a", 0, 0, 0], ["Sc", "2c", 0, 0.5, 0.25], ["Ti", "2d", 0, 0.5, 0.75], ["Pt", "4e", 0, 0, 0.3795]]}}, "notes_on_the_results": {"notes": ["The formation energy is relative to fcc Ca, hcp Sc (ferromagnetic in r²SCAN, unlike the real metal; the moments lower that metal by about 40 meV per Sc atom), ω-Ti (lower in r²SCAN than its usual form) and fcc Pt.", "The ScPt in the mixture lies 15 meV per atom below a measured form, which is in space group Pm-3m (COD 1523662).", "No lower state came from starting with parallel or opposed spins. The first, coarse run had moments, which died in the relaxation."]}, "run_times": {"relaxation_and_ground_state": ["The learned potential PET-MAD, first guess at the structure, which DFT may not use (5 atoms): 12 s on 4 vCPUs (AMD EPYC).", "r²SCAN single point, 14 runs: from 8 s (5 atoms, 288 k-points, light settings) to 36 s (10 atoms, 144 k-points, spin-polarised, light settings) on 4 vCPUs (AMD EPYC), summing to 3.9 min.", "r²SCAN single point (10 atoms, 144 k-points, spin-polarised, light settings): 17 s on 16 vCPUs (AMD EPYC).", "r²SCAN relaxation, 2 runs (5 atoms, 400 k-points, spin-polarised, 5 steps): 39 to 44 s each on 4 vCPUs (AMD EPYC).", "r²SCAN single point with band energies (5 atoms, 400 k-points, bands at 184 k-points): 22 s on 4 vCPUs (AMD EPYC).", "r²SCAN single point with density of states (5 atoms, 243 k-points, 1,944-point k-mesh for the density of states): 19 s on 4 vCPUs (AMD EPYC).", "r²SCAN+SOC single point with density of states (5 atoms, 243 k-points, 1,944-point k-mesh for the density of states): 17 s on 16 vCPUs (AMD EPYC).", "Together these used 34 vCPU-minutes."]}}